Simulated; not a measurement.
{"formula": "Pb7Bi4Se13", "space_group": "C2/m", "property": "spin–orbit splittings at the band edges", "method": {"name": "r²SCAN with spin–orbit coupling", "program": "dft", "known_error": "In our tests on 11 semiconductors with no atom heavier than tellurium, r²SCAN's split-off energies were typically 5% under the measured ones (in Carrier and Wei, arXiv:cond-mat/0403409), while its gaps are usually too narrow, and its spin splittings have had only one test against measurement (Sakano et al., arXiv:1205.3005)."}, "notes": ["The bands, and so the gap, were made self-consistent with spin–orbit coupling, with no atom moved.", "The crystal has an inversion, which with time reversal keeps every level twofold, so no band's spins are split.", "Coordinates of k are in the reciprocal axes of the conventional cell.", "The remaining notes are on the crystal's structure and ground state.", "The ground state's band edges weren't searched for again with spin–orbit coupling, so its gap with that may be too wide. The ground state's two gaps alone don't show whether spin–orbit coupling has inverted the bands.", "Without spin–orbit coupling, the gap in r²SCAN+rVV10 of a compound of Pb, Bi or Po can be far wider than the real one, as it is in PbTe and Bi₂Te₃.", "With spin–orbit coupling a gap in r²SCAN+rVV10 is usually too narrow, unless the bands are inverted, so it needn't be nearer the real one than the gap without."], "caution": "Some of these results are doubtful; see the notes after them.", "structure": {"cell": {"a": 14.072, "b": 4.229, "c": 23.654, "beta": 96.79}, "sites": [["Pb", "2a", 0, 0, 0], ["Pb", "4i", 0.1472, 0, 0.5414], ["Pb", "4i", 0.2611, 0, 0.2844], ["Pb", "4i", 0.4799, 0, 0.163], ["Bi", "4i", 0.2571, 0, 0.9138], ["Bi", "4i", 0.4407, 0, 0.6234], ["Se", "2d", 0, 0.5, 0.5], ["Se", "4i", 0.0784, 0, 0.6518], ["Se", "4i", 0.1207, 0, 0.1178], ["Se", "4i", 0.1514, 0, 0.8071], ["Se", "4i", 0.2082, 0, 0.408], ["Se", "4i", 0.3672, 0, 0.0402], ["Se", "4i", 0.3834, 0, 0.7314]], "relaxed_in": "r²SCAN+rVV10", "starting_structure": "a calculated one from the Materials Project"}, "values": {"r²SCAN_gap_without_the_coupling_eV": 0.8, "r²SCAN_gap_with_the_coupling_eV": 0.22, "valence_top_at": "zone-boundary point k = (1, 0, −0.5)", "conduction_bottom_at": "zone-boundary point k = (1, 0, −0.5)", "valence_spin_splitting_meV": 0, "valence_spin_splitting_coefficient_α_eV_Å": 0, "conduction_spin_splitting_meV": 0, "conduction_spin_splitting_coefficient_α_eV_Å": 0}, "measured": ["Measured: band gap 0.29 eV (monoclinic)."], "ground_state": {"method": "r²SCAN+rVV10", "program": "dft", "energy_above_hull_meV_per_atom": 6, "magnetic_order": "none"}, "notes_on_the_results": {"notes": ["In so narrow a gap the coupling may have inverted the bands, which this calculation doesn't check.", "Without the coupling, neither edge is a threefold level that lies clear of the other bands, so no split-off energy is given."]}, "run_times": {"this_property": ["r²SCAN single point (24 atoms, 20 k-points): 25 s on 4 vCPUs (AMD EPYC).", "r²SCAN single point (24 atoms, 80 k-points): 26 s on 16 vCPUs (AMD EPYC).", "r²SCAN single point with band energies, 3 runs (24 atoms, 40 k-points): from 14 s (bands at 11 k-points) to 45 s (bands at 98 k-points) on 16 vCPUs, summing to 77 s.", "r²SCAN+SOC single point with band energies (24 atoms, 40 k-points, with a search for the band edges over many further k-points): 66 s on 16 vCPUs (Intel Xeon).", "Together these used 47 vCPU-minutes."]}}